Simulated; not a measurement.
{"formula": "Cs2SiSeS2", "space_group": "C2/m", "property": "relaxed structure and formation energy", "method": {"name": "r²SCAN+rVV10", "program": "dft"}, "notes": ["A learned potential took the relaxation's first steps, and DFT finished it. No distortion of lower symmetry was looked for, except any that an order of spins or orbitals brings, so the crystal may be unstable against one.", "The hull is built from a list of measured and predicted phases of these elements, in the same method. Most of those were relaxed by a learned potential and then loosely by DFT, which in a few left the potential's cell as it was.", "A label such as Cs1 counts that element's sites, in the structure's order.", "The formation energy is relative to bcc Cs, diamond Si, trigonal Se and orthorhombic S₈.", "Our list of phases has no other structure of this formula, so none was compared.", "The gap in r²SCAN+rVV10 is typically 20 to 30% too narrow, by our tests."], "values": {"formation_energy_eV_per_atom": -1.303, "energy_above_hull_meV_per_atom": 0, "cohesive_energy_eV_per_atom": 3.84, "band_gap_eV": 3.11, "gap_is_direct": false, "least_direct_gap_eV": 3.18, "density_g_per_cm3": 3.6, "volume_Å3_per_atom": 33.63, "magnetic_order": "none", "dimensions_of_bonding": 3, "is_polar": false, "nearest_neighbours_Å": {"Si–S": 2.07, "Si–Se": 2.22, "Cs–S": 3.45}, "neighbours": {"Cs1": "4 S (1 at 3.45, 1 at 3.48 and 2 at 3.66 Å) and 3 Se (1 at 3.61 and 2 at 3.62 Å)", "Cs2": "5 S (1 at 3.51, 2 at 3.64 and 2 at 3.83 Å) and 2 Se at 3.59 and 3.67 Å [2 more S at 4.49 Å]", "Si": "3 S (1 at 2.07 and 2 at 2.21 Å) and 1 Se at 2.22 Å [SiS₃Se tetrahedron, angles 94 to 116°]", "Se": "1 Si at 2.22 Å and 5 Cs at 3.59 to 3.67 Å", "S1": "2 Si at 2.21 Å (86° apart) and 4 Cs (2 at 3.66 and 2 at 3.83 Å)", "S2": "1 Si at 2.07 Å and 5 Cs at 3.45 to 3.64 Å"}, "shortest_distances_of_other_pairs_Å": {"Si–Si": 3.01}, "lowest_mixture_of_other_formulas": [{"formula": "Cs2SiS3", "space_group": "C2/m", "share_of_atoms": 0.5, "formation_energy_eV_per_atom": -1.355, "structure_is_from": "the Materials Project"}, {"formula": "Cs2SiSe2S", "space_group": "C2/m", "share_of_atoms": 0.5, "formation_energy_eV_per_atom": -1.249, "structure_is_from": "OQMD"}], "energy_above_that_mixture_meV_per_atom": -1}, "structure": {"cell": {"a": 13.746, "b": 7.205, "c": 9.963, "beta": 125.11}, "sites": [["Cs", "4i", 0.0735, 0, 0.3559], ["Cs", "4i", 0.2878, 0, 0.1767], ["Si", "4i", 0.3888, 0, 0.8275], ["Se", "4i", 0.3943, 0, 0.6092], ["S", "4g", 0, 0.2756, 0], ["S", "4i", 0.2207, 0, 0.7797]], "relaxed_in": "r²SCAN+rVV10", "before_relaxation": {"source": "a calculated one, made by putting other elements into a structure from the Materials Project or the Crystallography Open Database and relaxing it with the learned potential PET-OMat", "space_group": "C2/m", "cell": {"a": 14.161, "b": 7.365, "c": 10.253, "beta": 125.7}, "sites": [["Cs", "4i", 0.0767, 0, 0.3629], ["Cs", "4i", 0.2932, 0, 0.1794], ["Si", "4i", 0.3893, 0, 0.8319], ["Se", "4i", 0.3932, 0, 0.6161], ["S", "4g", 0, 0.2792, 0], ["S", "4i", 0.2244, 0, 0.7846]]}}, "notes_on_the_results": {"notes": ["Through its 1 Se and 3 S, Si shares an edge with 1 Si. That count leaves out Cs.", "The relaxed crystal is itself among the listed phases, one from OQMD.", "No moments survive from a start with parallel spins.", "The band gap is indirect, from the zone-boundary point k = (1, 0, 0) to the zone-boundary point k = (1, 0, −0.5). The least direct gap lies at the zone-boundary point k = (1, 0, −0.5). Here k is in the reciprocal axes of the conventional cell."], "on_the_method": {"known_error": "On compounds with a large volume per atom in our tests, it missed measured formation enthalpies by 0.06 eV per atom and volumes by 1.7% on average. Its competing phases and elements may have used any of our builds. Put on one zero, their energies agreed within 0.13 meV per atom in nine of ten, but about one magnetic run in fifty ended in another state."}}, "run_times": {"relaxation_and_ground_state": ["The learned potential PET-MAD, first guess at the structure, which DFT may not use (12 atoms): 11 s on 4 vCPUs (AMD EPYC).", "r²SCAN+rVV10 single point (12 atoms, 30 k-points, spin-polarised): 19 s on 4 vCPUs (AMD EPYC).", "r²SCAN+rVV10 single point (12 atoms, 100 k-points): 8 s on 16 vCPUs (AMD EPYC).", "r²SCAN+rVV10 relaxation (12 atoms, 30 k-points, 6 steps): 11 s on 16 vCPUs (AMD EPYC).", "r²SCAN+rVV10 single point with band energies, 2 runs (12 atoms, 30 k-points): 9 s (bands at 36 k-points) and 11 s (bands at 74 k-points) on 16 vCPUs (AMD EPYC).", "Together these used 12 vCPU-minutes."]}}